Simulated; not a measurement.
{"formula": "Cu2GaAlO4", "space_group": "P-3m1", "property": "point defect", "of": {"defect": "F on O's site", "site": ["O", "2d", "1/3", "2/3", 0.0905]}, "method": {"name": "r²SCAN supercell at one k-point, searched from several starting structures in PBEsol, corrected for its size, and set against HSE06's band edges", "program": "VASP 6.6.1, with our DFT code for the band edges and the permittivity, and pydefect 0.10.1 for the correction"}, "notes": ["Charges from +1 to −1 were calculated, in a supercell of 96 atoms whose images lie 10.1 Å apart. There, at one mean-value k-point, away from Γ, VASP relaxed twelve defect structures with PBEsol, and then, with r²SCAN, the best at each charge that the defect held. A relaxation stops, often at its first step in the second functional, once it is predicted to gain under 4 meV more in the first or 8 meV in the second, and that gain is counted. One that runs out of steps may have up to 50 meV left. The size correction (after Kumagai and Oba) uses a static permittivity of 6.8 to 10.7 by axis. Of two sites it is on the one that is lowest at a charge of +1, by 0.13 eV in PBEsol. Its other charges were started only there, and on another site its levels may differ.", "F₂ and O₂ are taken as no richer than at 1000 K and 1 bar, and all else is at 0 K.", "The remaining notes are on the crystal's structure and ground state.", "r²SCAN binds monovalent Cu in oxides too weakly against divalent Cu and the metal, by about 0.1 eV for each Cu atom in our test against measurement. So it makes Cu₂O unstable against CuO and Cu, though the real one is stable.", "r²SCAN puts Cu's and Ag's filled d levels too high, so such a compound's gap is typically 0.8 to 1.5 eV too narrow, and can close."], "caution": "Some of these results are doubtful; see the notes after them.", "structure": {"cell": {"a": 2.905, "c": 11.375}, "sites": [["Cu", "2d", "1/3", "2/3", 0.2534], ["Ga", "1a", 0, 0, 0], ["Al", "1b", 0, 0, 0.5], ["O", "2d", "1/3", "2/3", 0.0905], ["O", "2d", "1/3", "2/3", 0.4167]], "relaxed_in": "r²SCAN", "starting_structure": "a calculated one from the Open Quantum Materials Database"}, "values": {"host_band_gap_eV": 2.89, "stable_charges": [1, 0], "transition_levels": [{"charges": "+1/0", "above_valence_band_eV": 2.8, "below_conduction_band_eV": 0.09, "kind": "shallow donor"}], "formation_energy_with_fermi_level_at_valence_band_top_eV": {"+1": 0.55, "0": 3.34, "-1": 6.49}, "formation_energy_with_fermi_level_in_mid_gap_eV": 1.99, "growth_for_these_energies": {"favours_the_defect": "most", "chemical_potentials_from_elements_at_0_K_eV": {"F": -3.2, "O": -1.64}, "in_equilibrium_with": ["the phases into which the crystal would decompose, in its place", "elemental Cu", "solid CuAlO₂ from the Materials Project", "solid CuGaO₂ from the Materials Project", "solid AlF₃ from the Materials Project", "solid Ga₂O₃ from the Materials Project"]}}, "ground_state": {"method": "r²SCAN", "program": "our DFT code", "energy_above_hull_meV_per_atom": 10, "magnetic_order": "none"}, "notes_on_the_results": {"notes": ["Aligned by the mean electrostatic potential, HSE06's valence-band top lies 0.84 eV below r²SCAN's, and its conduction-band bottom 0.31 eV above r²SCAN's, whose gap is 1.74 eV with the supercell's settings. Unless it is said below, a deep level stays put while those edges move, so its depth changes by that edge's shift.", "The level (+1/0) is shallow: no deeper state of its electron was found by a search that began in PBEsol, and a hydrogen-like model with a calculated band mass of 0.57 free-electron masses binds it by roughly 0.091 eV. No negative state was found to be stable in the gap (though the crossing (+1/−1) lies only 0.08 eV inside the conduction band).", "At a charge of +1, it has 1 Cu at 1.90 Å and 3 Ga at 2.13 Å, where O had 1 Cu at 1.85 Å and 3 Ga at 1.97 Å.", "At a charge of −1 it or the atoms near it can rearrange, but the best such structure that was found misses being stable by 0.26 eV where it comes nearest: it has 2 Ga at 1.99 Å, 1 Cu at 2.16 Å and 2 O at 2.42 Å, where O had 1 Cu at 1.85 Å and 3 Ga at 1.97 Å (of which 1 Ga is now 2.49 Å away), and lies 0.8 Å off the site.", "These energies put the crystal 10 meV per atom above its competing phases of other formulas, which is within the functional's error, so it is taken as level with them, which narrows the chemical potentials' range or fixes them.", "At a charge of −1 the extra electrons spread widely from each of the search's usual starting structures that settled in PBEsol, whose conduction band lies too low. So four distorted starting structures were relaxed again at a k-point where that band lies 0.70 eV higher. The lowest structure that kept those electrons localised was relaxed in r²SCAN at the usual k-point, and kept them there too.", "Only the nearest neighbours are listed, so longer bonds may be left out. HSE06 often makes so wide a gap too narrow, by a few tenths of an eV or, in the widest, by over 2 eV, so levels may lie further from one edge or both than is given, and one just inside the true gap may be missed. The edges' error also passes into the formation energies of charged states, and of those with a shallow or localised carrier."], "on_the_method": {"known_error": "Twenty donors' levels were 0.15 eV from measured ones on average, but the seven deeper than 0.1 eV were 0.4 off and the worst 1.4; formation energies were 0.5 eV off for Schottky and Frenkel pairs, nearly all in halides, and a like calculation of neutral oxygen vacancies was 0.8 eV off."}}, "run_times": {"this_property": ["Our DFT code, r²SCAN single point (8 atoms, 128 k-points): 5 s on 4 vCPUs (AMD EPYC).", "Our DFT code, HSE06 single point with band energies (8 atoms, 128 k-points, bands at 3 k-points): 24 s on 16 vCPUs (AMD EPYC).", "Our DFT code, r²SCAN single point with band energies (8 atoms, 300 k-points, bands at 4 k-points): 7 s on 4 vCPUs (AMD EPYC).", "Our DFT code, r²SCAN DFPT Γ-point phonons, permittivity and Born charges with their ground state (8 atoms, 225 k-points, further k-points of its own for the field's response): 20 s on 16 vCPUs (AMD EPYC).", "pydefect, finite-size charge corrections, 12 runs: 2 to 3 s each on 4 vCPUs (AMD EPYC), summing to 34 s.", "Its runs, timed or not, include those on the perfect crystal, and any on an element, but not those behind its hull of competing phases."]}}